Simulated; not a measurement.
{"formula": "RaGa2", "space_group": "P6/mmm", "property": "electric field gradients and quadrupole couplings", "method": {"name": "r²SCAN", "program": "dft", "known_error": "In our tests on 74 crystals, 83 quadrupole couplings of various elements lay typically 10% from the measured ones, and within 25% four times in five, though small ones can be far off."}, "notes": ["The gradients are for atoms at rest. Vzz is the tensor's principal value of largest size. A coupling is the size of eQVzz/h, for the isotope's tabulated quadrupole moment Q (Stone, IAEA, INDC(NDS)-0833, 2021).", "We haven't compared a gradient at Ra with measurement, so the known error doesn't cover it.", "The values leave out spin–orbit coupling.", "The remaining notes are on the crystal's structure and ground state.", "Rough estimates, from structures that learned potentials relaxed, put some other structures of this formula higher, and DFT didn't calculate them.", "Nearly all the compounds of Ra from which the hull is built are copies of like elements' compounds, so a missing competing phase is likelier than usual."], "caution": "Some of these results are doubtful; see the notes after them.", "values": {"sites": {"Ra": {"Vzz_1e21_V_per_m2": -20.6, "asymmetry": 0.0}, "Ga": {"Vzz_1e21_V_per_m2": 4.67, "asymmetry": 0.0, "Vzz_axis": "along c", "isotope": "69Ga", "quadrupole_coupling_size_MHz": 19.3, "highest_NQR_line_MHz": 9.66}}}, "structure": {"cell": {"a": 4.468, "c": 5.302}, "sites": [["Ra", "1a", 0, 0, 0], ["Ga", "2d", "1/3", "2/3", 0.5]], "relaxed_in": "r²SCAN", "starting_structure": "a guess, made by putting other elements into another crystal's structure, with its cell estimated from like compounds, by learned potentials and a fit to DFT's volumes"}, "ground_state": {"method": "r²SCAN", "program": "dft", "energy_above_hull_meV_per_atom": 0, "magnetic_order": "none"}, "notes_on_the_results": {"notes": ["By Löwdin's projections, Ga's p orbital along the axis of Vzz holds 0.72 electrons, and the two across it 0.73 each on average. These counts move charge from anions to cations, so they compare only between sites with like neighbours, and to about 0.03 electron. In our tests an imbalance of under 0.2 electron followed the gradient poorly.", "At Ra, a coarser mesh of k-points may change the gradient by up to a quarter, or by 0.04 × 10²¹ V/m² where it is small."]}, "run_times": {"this_property": ["r²SCAN single point with electric field gradients (3 atoms, 13,125 k-points): 19 s on 16 vCPUs (Intel Xeon).", "r²SCAN single point with electric field gradients (3 atoms, 5,184 k-points): 29 s on 4 vCPUs (Intel Xeon).", "r²SCAN single point (3 atoms, 2,925 k-points): 23 s on 4 vCPUs (Intel Xeon).", "Together these used 8.5 vCPU-minutes."]}}